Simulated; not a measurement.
{"formula": "Sc3Pd2AuIn3", "space_group": "P-62m", "property": "relaxed structure and formation energy", "method": {"name": "r²SCAN", "program": "dft", "known_error": "On alloys and other crystals with few anions or none in our tests, it missed measured formation enthalpies by 0.05 eV per atom and volumes by 1.5% on average. Its competing phases and elements may have used any of our builds. Put on one zero, their energies agreed within 0.13 meV per atom in nine of ten, but about one magnetic run in fifty ended in another state."}, "notes": ["A learned potential took the relaxation's first steps, and DFT finished it. No distortion of lower symmetry was looked for, except any that an order of spins or orbitals brings, so the crystal may be unstable against one.", "The values with spin–orbit coupling rest on a further run, with no atom moved. All the others leave it out.", "The hull is built from a list of measured and predicted phases of these elements, in the same method. Most of those were relaxed by a learned potential and then loosely by DFT, which in a few left the potential's cell as it was.", "In our tests the cohesive energies of 22 transition metals missed by 0.4 eV per atom on average, and a compound carries its elements' errors in proportion.", "The states at the Fermi level are averaged over about 0.1 eV.", "The formation energy is relative to hcp Sc (ferromagnetic in r²SCAN, unlike the real metal; the moments lower that metal by about 40 meV per Sc atom), fcc Pd (ferromagnetic in r²SCAN, unlike the real metal; the moments lower that metal by about 10 meV per Pd atom), fcc Au and tetragonal In.", "Our list of phases has no other structure of this formula, so none was compared."], "values": {"formation_energy_eV_per_atom": -0.773, "energy_above_hull_meV_per_atom": 33, "cohesive_energy_eV_per_atom": 4.21, "band_gap_eV": 0.0, "states_at_fermi_level_per_eV_per_atom": 0.42, "unenhanced_sommerfeld_coefficient_mJ_per_K2_per_mol_of_atoms": 1.0, "density_g_per_cm3": 8.33, "volume_Å3_per_atom": 19.69, "magnetic_order": "none", "formation_energy_with_spin_orbit_eV_per_atom": -0.782, "band_gap_with_spin_orbit_eV": 0.0, "states_at_fermi_level_with_spin_orbit_per_eV_per_atom": 0.4, "dimensions_of_bonding": 3, "is_polar": false, "nearest_neighbours_Å": {"Pd–In": 2.78, "Au–In": 2.79, "Sc–Pd": 2.93}, "neighbours": {"Sc": "4 Pd at 2.93 Å, 1 Au at 3.03 Å, 6 In (2 at 3.03 and 4 at 3.21 Å) and 2 Sc at 3.43 Å", "Pd": "3 In at 2.78 Å, 6 Sc at 2.93 Å and 2 Pd at 3.43 Å", "Au": "6 In at 2.79 Å and 3 Sc at 3.03 Å", "In": "2 Pd at 2.78 Å, 2 Au at 2.79 Å, 6 Sc (2 at 3.03 and 4 at 3.21 Å) and 2 In at 3.43 Å"}, "shortest_distances_of_other_pairs_Å": {"Au–Au": 3.43}, "lowest_mixture_of_other_formulas": [{"formula": "ScPdIn", "space_group": "P-62m", "share_of_atoms": 0.5, "formation_energy_eV_per_atom": -0.814, "structure_is_by_analogy": true}, {"formula": "Sc3PdAu2In3", "space_group": "P-62m", "share_of_atoms": 0.5, "formation_energy_eV_per_atom": -0.798, "structure_is_from": "OQMD"}], "energy_above_that_mixture_meV_per_atom": 33}, "structure": {"cell": {"a": 7.725, "c": 3.429}, "sites": [["Sc", "3f", 0.3916, 0, 0], ["Pd", "2d", "1/3", "2/3", 0.5], ["Au", "1a", 0, 0, 0], ["In", "3g", 0.7148, 0, 0.5]], "relaxed_in": "r²SCAN", "before_relaxation": {"source": "a calculated one from the Open Quantum Materials Database", "space_group": "P-62m", "cell": {"a": 7.724, "c": 3.514}, "sites": [["Sc", "3f", 0.3951, 0, 0], ["Pd", "2d", "1/3", "2/3", 0.5], ["Au", "1a", 0, 0, 0], ["In", "3g", 0.7177, 0, 0.5]]}}, "notes_on_the_results": {"notes": ["No lower state came from starting with parallel or opposed spins."]}, "run_times": {"relaxation_and_ground_state": ["The learned potential PET-MAD, first guess at the structure, which DFT may not use (9 atoms): 14 s on 4 vCPUs (AMD EPYC).", "r²SCAN single point, 9 runs: from 10 s (9 atoms, 250 k-points, light settings) to 40 s (18 atoms, 5×5×5 k-mesh, spin-polarised, light settings) on 4 vCPUs (AMD EPYC), summing to 3.2 min.", "r²SCAN single point, 3 runs (18 atoms, spin-polarised, light settings): from 22 s (5×5×5 k-mesh) to 28 s (180 k-points) on 16 vCPUs (AMD EPYC), summing to 76 s.", "r²SCAN relaxation (9 atoms, 275 k-points, 5 steps): 21 s on 4 vCPUs (AMD EPYC).", "r²SCAN relaxation (9 atoms, 686 k-points, 5 steps): 17 s on 16 vCPUs (AMD EPYC).", "r²SCAN single point with band energies (9 atoms, 300 k-points, bands at 140 k-points): 11 s on 16 vCPUs (AMD EPYC).", "r²SCAN single point with density of states (9 atoms, 144 k-points, 1,152-point k-mesh for the density of states): 21 s on 4 vCPUs (AMD EPYC).", "r²SCAN+SOC single point with density of states (9 atoms, 144 k-points, 1,152-point k-mesh for the density of states): 35 s on 16 vCPUs (AMD EPYC).", "Together these used 54 vCPU-minutes."]}}